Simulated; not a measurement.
{"formula": "NbO2F", "space_group": "P2_12_12_1", "property": "effective masses", "method": {"name": "r²SCAN without spin–orbit coupling or phonons, as the bare bands' conductivity masses, averaged over each edge's carriers at 300 K", "program": "The DFT code and BoltzTraP2 26.3.1", "known_error": "We have no test on bands as narrow as its holes', whose masses depend strongly on the functional, and whose real carriers often hop as small polarons, while in our tests the electrons' masses of 12 semiconductors were 8% off HSE06's."}, "notes": ["A carrier's mass is the harmonic mean over directions.", "The distance to the next band is the least at one k-point, among the states within 0.1 eV of the edge.", "Coordinates of k are in the reciprocal axes of the conventional cell.", "The remaining notes are on the crystal's structure and ground state.", "In a wide-gap oxide of Ti, V, Nb, Ta, Mo or W, the gap in r²SCAN is typically 0 to 15% below the measured edge of absorption, by our tests."], "caution": "The crystal's structure or ground state is in some doubt; see the notes after the results.", "values": {"electron_mass_mₑ": 1.6, "electron_masses_by_direction_mₑ": {"along c": 1.5, "along a": 1.5, "along b": 1.6}, "electron_density_of_states_mass_mₑ": 2.7, "effective_density_of_conduction_states_at_300_K_per_cm3": 1.1e+20, "conduction_bottom_at": "near k = (0.45, 0, 0)", "distance_to_the_next_conduction_band_eV": 0.0, "hole_mass_mₑ": 6.2, "hole_masses_by_direction_mₑ": {"along a": 3.9, "along c": 5.9, "along b": 16}, "hole_density_of_states_mass_mₑ": 9.8, "effective_density_of_valence_states_at_300_K_per_cm3": 7.7e+20, "valence_top_at": "near k = (0, 0.3, 0)", "distance_to_the_next_valence_band_eV": 0.0}, "structure": {"cell": {"a": 4.715, "b": 4.987, "c": 8.806}, "sites": [["Nb", "4a", 0.2104, 0.2658, 0.1528], ["O", "4a", -0.0058, 0.5668, 0.1851], ["O", "4a", 0.0021, 0.6192, 0.5021], ["F", "4a", 0.0021, 0.051, 0.6903]], "relaxed_in": "r²SCAN", "starting_structure": "a calculated one from the Alexandria database"}, "ground_state": {"method": "r²SCAN", "program": "dft", "energy_above_hull_meV_per_atom": 47, "magnetic_order": "none"}, "notes_on_the_results": {"notes": ["The remaining notes are on the crystal's structure and ground state.", "The crystal's relaxation moved far from the starting structure.", "The crystal lies 47 meV per atom above another structure of this formula, one from our own calculations in space group P3_121."]}, "run_times": {"this_property": ["r²SCAN single point with band energies, 2 runs (16 atoms, 48 k-points): 11 s (bands at 2 k-points) and 28 s (bands at 60 k-points) on 4 vCPUs (Intel Xeon).", "r²SCAN single point with band energies, 5 runs (16 atoms, 48 k-points): from 7 s (bands at 81 k-points) to 27 s (bands at 276 k-points) on 16 vCPUs, summing to 89 s.", "BoltzTraP2, band interpolation and Boltzmann transport (16 atoms, 9 bands, 626 irreducible k-points): 24 s on 4 vCPUs (AMD EPYC).", "Together these used 28 vCPU-minutes."]}}